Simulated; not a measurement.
{"material": "amorphous Hf₈₉Ba₁₁ oxide", "nominal_atomic_percent": {"Ba": 3.81, "Hf": 30.8, "O": 65.4}, "how_its_cells_were_made": "The learned potential PET-MAD-S 1.6 cooled 6 melts of about 101 atoms (starting temperature 4100 to 4500 K) at 90 to 99 K/ps, with its pressure corrected to DFT's, to 45% of their starting temperature, and then to 300 K in a few ps. VASP, in r²SCAN+rVV10 without spin, then relaxed each glass's atoms and volume at 0 K. Springs kept the hot anions from pairing. So fast a quench leaves more disorder than a real glass has, and the composition may really crystallise or unmix.", "cell": "Number 4 of 6. One cell's values scatter about the glass's.", "atoms_in_the_cell": {"Ba": 3, "Hf": 31, "O": 65}, "structure": {"method": "A learned potential's quench, last relaxed in r²SCAN+rVV10 by our DFT code.", "cubic_cell_side_angstrom": 10.926, "positions_angstrom": {"Ba": [[1.29, 0.09, 5.9], [8.75, 4.72, 9.01], [4.81, 2.57, 7.46]], "Hf": [[3.88, 8.94, 10.62], [8.71, 8.64, 3.26], [6.75, 0.73, 4.34], [4.44, 5.33, 10.82], [6.86, 7.64, 10.5], [5.39, 6.25, 7.84], [9.36, 0.15, 1.06], [4.83, 9.39, 5.34], [6.21, 9.88, 1.67], [0.81, 2.74, 8.61], [1.65, 6.43, 8.67], [6.74, 4.3, 4.76], [6.5, 2.62, 1.24], [8.56, 2.0, 6.58], [2.79, 7.08, 5.52], [7.58, 8.56, 6.86], [7.0, 0.45, 9.64], [10.5, 7.6, 5.58], [3.75, 1.5, 0.13], [3.39, 3.98, 2.8], [10.21, 7.6, 0.31], [0.72, 2.64, 0.93], [3.74, 0.84, 3.39], [1.18, 9.03, 2.64], [1.66, 3.69, 5.69], [9.7, 10.24, 8.4], [5.38, 6.7, 2.8], [1.36, 10.26, 10.1], [9.52, 2.97, 3.72], [0.58, 5.79, 3.0], [8.19, 5.31, 1.77]], "O": [[5.59, 1.83, 2.98], [2.12, 2.34, 10.22], [5.62, 8.03, 6.72], [10.92, 6.49, 9.71], [5.47, 4.72, 9.17], [4.62, 3.49, 0.97], [1.5, 4.23, 2.02], [7.21, 5.85, 3.46], [4.98, 4.77, 3.8], [7.25, 7.14, 8.54], [7.24, 1.69, 8.07], [0.47, 0.57, 0.5], [3.04, 8.99, 6.08], [5.52, 1.81, 10.18], [10.55, 9.19, 10.01], [9.67, 8.48, 7.32], [9.95, 2.77, 7.73], [0.86, 7.17, 1.52], [9.57, 0.29, 6.71], [1.11, 4.55, 7.63], [6.82, 10.14, 5.72], [2.21, 10.48, 3.5], [8.66, 1.34, 4.55], [9.41, 6.99, 2.32], [2.74, 2.02, 1.9], [10.51, 9.18, 4.3], [9.0, 0.5, 9.99], [10.55, 5.79, 4.78], [7.73, 3.85, 0.35], [2.27, 5.19, 4.38], [4.36, 7.64, 4.28], [7.59, 3.43, 2.86], [4.32, 0.46, 5.38], [9.96, 1.84, 2.01], [7.97, 10.54, 2.82], [8.01, 9.01, 0.61], [1.14, 7.23, 6.78], [10.75, 3.41, 10.32], [6.77, 8.27, 2.92], [5.31, 10.25, 3.5], [4.96, 8.27, 1.3], [0.27, 2.71, 4.79], [1.42, 7.56, 4.03], [8.56, 6.48, 10.91], [6.28, 6.11, 0.91], [10.27, 9.41, 1.8], [9.98, 4.5, 2.37], [6.51, 2.35, 5.54], [2.73, 5.34, 9.93], [3.32, 10.81, 9.82], [7.67, 9.88, 8.39], [8.44, 7.81, 5.15], [5.86, 9.69, 10.32], [0.6, 0.41, 8.56], [8.65, 3.81, 5.39], [2.15, 2.29, 7.06], [6.25, 5.06, 6.52], [3.5, 6.07, 7.15], [3.75, 5.84, 1.81], [7.26, 0.79, 0.81], [4.86, 7.22, 9.81], [2.22, 9.35, 0.9], [3.06, 2.68, 4.41], [2.31, 8.33, 9.39], [4.42, 0.06, 1.34]]}}, "density": {"method": "The volume that VASP's r²SCAN+rVV10 gave after the learned potential's quench.", "known_error": "It was 4% from the measured density (root mean square) in 45 oxide glasses and dense films.", "g_per_cm3": 8.89}, "thermal_conductivity": {"method": "Calculated by the harmonic theory of Allen and Feldman, in r²SCAN+rVV10 without spin, by our plane-wave PAW DFT code. That relaxed the cell's atoms again at its volume, to 0.003 eV/Å, and found its force constants by perturbation theory, at 500 eV and Γ. They were interpolated to 4×4×4 wavevectors, with the long-ranged forces of the Born charges. A mode's diffusivity sums its couplings to the others by the heat flux, and we gave that sum's delta function a Gaussian's standard deviation of 1.1 meV, which is four spacings of the lower half of the modes. The modes have Bose–Einstein statistics, and the structure is frozen at every temperature. Anharmonicity, the long free paths of sound waves, any electrons' heat and a film's interfaces are left out.", "known_error": "It usually reads low, and it failed its check on films. For about 55 bulk oxide glasses at room temperature, it gave a median 0.8 of the measured value, and 0.65 to 1.1 for eight in ten. About a quarter of those were measured as diffusivities, which we multiplied by our own heat capacities. For 19 oxide and nitride films the median was 0.8 too, but that range was 0.5 to 1.6, and it predicted the changes between one laboratory's films no better than assuming none. In–Zn and In–Ga–Zn oxides read 0.45 to 0.75, and no oxide of Hf or Zr could be checked. Other temperatures are nearly unchecked, and the cold values can be much lower still, as Si₃N₄'s was at 100 K.", "at_300_k_w_per_m_k": 0.769, "along_x_y_and_z_at_300_k_w_per_m_k": [0.821, 0.73, 0.755], "by_temperature_w_per_m_k": {"100 K": 0.385, "150 K": 0.525, "200 K": 0.633, "250 K": 0.712, "300 K": 0.769, "400 K": 0.839, "500 K": 0.878, "600 K": 0.902}}, "dielectric_response": {"method": "Perturbation theory in r²SCAN+rVV10 by our DFT code, on a shifted 2×2×2 mesh, with the ions' part from the harmonic modes at Γ. One soft mode can dominate that part in a cell.", "known_error": "These weren't themselves checked against measurements. In 356 oxide cells both constants were a median 2% above those of a method in VASP, whose static constant erred by about 25% against measured oxides. That one was 1.6 to 1.8 times too high for five of nine films with much La or Zr, and only 0.4 to 0.6 of the four highest measured constants, those of Nb₂O₅, SrTa₂O₆, LaLuO₃ and a bismuth borate.", "electronic_dielectric_constant": 4.17, "static_dielectric_constant": 19.8, "mean_born_charges_e": {"Ba": 2.9, "Hf": 4.9, "O": -2.47}}, "run_times": ["r²SCAN+rVV10 relaxation, perturbation theory with a field and Allen–Feldman sums in our DFT code (99 atoms): 851 s on 16 vCPUs (AMD EPYC)."]}